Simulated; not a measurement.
{"formula": "Na6(PF6)F6", "space_group": "P-1", "property": "band gap", "method": {"name": "HSE06, without phonons or spin–orbit coupling", "program": "dft", "known_error": "We have no test on such magnets, and in our tests on 44 magnetic insulators of 3d metals HSE06 missed the measured gap by 0.7 eV on average."}, "notes": ["Whether the gap is direct is judged in the zone of the magnetic cell, which is twice as large as the crystal's primitive cell and folds its bands.", "The remaining notes are on the crystal's structure and ground state.", "r²SCAN can choose the wrong magnetic order, or give one to a crystal that really has none."], "caution": "The crystal's structure or ground state is in some doubt; see the notes after the results.", "values": {"band_gap_eV": 2.2, "gap_type": "direct", "least_direct_gap_eV": 2.2, "sizes_of_the_largest_moments_within_atomic_spheres_μB": {"F": 0.47}}, "structure": {"cell": {"a": 6.263, "b": 6.381, "c": 6.851, "alpha": 98.48, "beta": 106.56, "gamma": 92.28}, "sites": [["Na", "2i", 0.1961, 0.5977, 0.3345], ["Na", "2i", 0.3398, 0.1426, 0.5754], ["Na", "2i", 0.3976, 0.6797, 0.8593], ["P", "1a", 0, 0, 0], ["F", "2i", 0.018, 0.2527, 0.0871], ["F", "2i", 0.0918, 0.9527, 0.2345], ["F", "2i", 0.1324, 0.4328, 0.5934], ["F", "2i", 0.2523, 0.0224, 0.9854], ["F", "2i", 0.4159, 0.8176, 0.5951], ["F", "2i", 0.4463, 0.6214, 0.1751]], "relaxed_in": "r²SCAN", "starting_structure": "a calculated one from the Alexandria database"}, "ground_state": {"method": "r²SCAN", "program": "dft", "energy_above_hull_meV_per_atom": 62, "band_gap_eV": 0.82, "magnetic_order": "antiferromagnetic", "kind_of_order_is_decided_in_this_method": false}, "notes_on_the_results": {"notes": ["The remaining notes are on the crystal's structure and ground state.", "The crystal's relaxation began in space group R-3 with 19 atoms in the primitive cell, and didn't keep that symmetry.", "The magnetic order is undecided, since the lowest states are too close to rank with confidence.", "Against the structure on which the magnetic orders were first compared, the lowest one's relaxation strains the crystal by up to 10.9% and shifts atoms by up to 0.37 Å.", "Relaxed from the crystal's structure, a start with parallel spins ends as low or lower, so the magnetic order is in doubt."]}, "run_times": {"this_property": ["HSE06 single point with band energies (38 atoms, 18 k-points, bands at 7 k-points, spin-polarised): 82 s on 32 vCPUs (Intel Xeon)."]}}